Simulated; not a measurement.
{"material": "amorphous SiO₂/largely crystalline HfO₂ with an oxide layer of 75% Nb and 25% Mo", "family": "dipole layers between amorphous silica and largely crystalline hafnia", "design": {"dopant": "Mo", "codopant": "Nb", "share": 75}, "added_cations_1e14_per_cm2": {"Mo": 1.81, "Nb": 5.44}, "method": "Learned potentials made this structure. NEP89 quenched the two films, and PET-MAD relaxed them, and then, with every mass set to 25 u, melted the middle of the stack at 5000 K, held it at 3200 K for 4.5 ps, cooled it to 1400 K in 9 ps and then to 100 K, and relaxed it. r²SCAN at 500 eV (PAW, Γ point, dipole correction) then relaxed it for up to 12 steps, towards 0.12 eV/Å. Atoms tagged 0 stayed where the potentials put them, and those tagged 2 moved as one body. The undoped stacks' and crystalline oxides' values were calculated beforehand in the DFT code, with the same PAW files. A threshold shift is the vacuum step of a blank, which is the same stack with a layer of HfO₂, less this stack's.", "check_against_measurements": "This method missed its check: for six elements, differences between mean shifts were 0.32 V off, where 0.25 was allowed and predicting no change gives 0.44. That supports a large change's direction, and not its size. The other quantities are unchecked. No measured shift was compared for Mo. No measured shift was compared for Nb.", "limits": "There is no silicon channel, gate metal or fixed charge, and the layer was put at the interface by hand. The potentials have no explicit long-range electrostatics. PET-MAD's energies favour large dipoles more than r²SCAN's do, so it probably exaggerates differences between layers. The slab's free faces can set its gap. The melt's height is fixed by an assumed volume for each oxide, which the added thickness mostly repeats.", "note": "This is one small glass. Its step scatters from glass to glass by 0.6 to 1.2 V, depending on the layer, so only the mean of many is a prediction. A state's shares are as the DFT code divides it among the atoms, and another division would give other shares.", "zero_of_the_shifts": "The blank only adds HfO₂ to HfO₂, which should shift nothing, yet its vacuum step lies 0.26 ± 0.05 V from that of the stack with no layer, for an unknown cause. So the zero of these shifts is unsure by about that much, and those from the blank were mostly more negative than the measured ones. This layer's mean shift is negative from the blank and positive from the stack with no layer, so the calculation doesn't show which way it moves a threshold.", "threshold_shift_of_all_cells_V": {"mean": -0.178, "standard_error": 0.065, "cells": 124, "mean_from_the_stack_with_no_layer": 0.084}, "r2SCAN": {"vacuum_step_hafnia_less_silica_eV": -1.57, "slab_gap_eV": 2.265, "highest_filled_state_shares": {"Si": 0.01, "O": 0.95, "Hf": 0.01, "Nb": 0.02, "Mo": 0.0}, "lowest_empty_state_shares": {"Si": 0.01, "O": 0.41, "Hf": 0.01, "Nb": 0.02, "Mo": 0.55}, "threshold_shift_V": -0.343, "largest_force_left_eV_per_angstrom": 0.071, "dopants": {"Mo": {"effective_coordination_number": 4.19, "oxygen_bond_angstrom": 1.806, "share_of_its_oxygens_on_Si": 0.38, "share_of_its_oxygens_on_Hf": 0.12}, "Nb": {"effective_coordination_number": 5.22, "oxygen_bond_angstrom": 1.946, "share_of_its_oxygens_on_Si": 0.25, "share_of_its_oxygens_on_Hf": 0.57}}, "Si_O_Si_bridges": 41, "oxygens_on_one_Si": 14, "O_O_bonds": 0}, "structure_from_the_learned_potentials": {"cell_angstrom": [10.5, 10.5, 30.0], "elements": "Si Si O O O O Si Si O Si Si Si O O Si O O O O O Si Si Si O Si Si O O Si Si O Si O O O O O Si Si O O O O O O O O O O O Si O Si O O O Si O O O Si O O O O O O O O Si Si O O O O O O O O Hf Hf O Hf Hf O O Hf O O Hf Hf O O O Hf O O O O O O O Hf O O Hf Hf Hf Hf O O Hf Hf O O O Hf Hf O O O O O O Hf O O Hf Hf O O O O Hf O O Hf O O O Hf O Hf O O O O Nb O O O O Nb O O O Nb O O Nb O Mo O Mo Nb O Nb O O O O O O", "tags": "01010001011101111101010101100000111011110001101110110101101000011001101012222211222222211221121212121111111222211221222111212212121221111122111111111111111111111111111111111", "positions_angstrom": [[0.085, 1.847, 6.287], [1.046, 8.176, 9.33], [5.733, 1.923, 8.95], [1.674, 3.261, 11.572], [9.48, 2.924, 5.656], [9.494, 8.159, 6.227], [8.336, 3.964, 6.283], [0.904, 10.401, 11.62], [6.788, 7.422, 5.997], [3.286, 3.355, 11.339], [6.959, 1.677, 10.042], [3.677, 0.711, 12.647], [6.843, 3.628, 5.708], [3.612, 7.317, 12.205], [4.51, 8.377, 11.382], [3.747, 4.635, 12.199], [6.075, 8.21, 11.692], [0.074, 1.199, 11.076], [8.656, 5.58, 6.178], [7.036, 8.166, 15.297], [0.212, 9.227, 6.578], [0.179, 2.837, 11.207], [4.4, 2.756, 8.554], [7.972, 9.259, 12.894], [8.275, 7.118, 6.659], [8.749, 7.046, 9.786], [1.323, 9.233, 10.575], [4.267, 8.167, 5.216], [3.259, 9.254, 5.966], [3.869, 7.798, 8.334], [1.657, 8.867, 5.855], [5.261, 3.991, 5.969], [4.026, 1.085, 14.165], [8.315, 5.642, 10.618], [0.029, 9.633, 12.799], [4.216, 2.88, 5.344], [4.195, 9.895, 11.861], [3.152, 4.448, 16.485], [7.29, 9.241, 11.446], [3.602, 3.478, 9.754], [1.594, 2.156, 5.738], [10.28, 0.24, 6.091], [2.362, 7.375, 8.762], [4.536, 8.133, 9.762], [2.065, 0.556, 12.503], [8.092, 7.309, 8.279], [8.377, 1.529, 9.272], [4.079, 2.011, 11.752], [7.19, 3.108, 10.875], [3.715, 9.208, 7.536], [8.153, 4.261, 11.555], [6.869, 0.248, 10.873], [5.203, 6.975, 5.895], [4.602, 6.866, 14.729], [8.313, 3.641, 7.863], [2.089, 9.447, 17.574], [7.48, 9.486, 14.411], [0.012, 2.103, 7.888], [10.389, 7.079, 9.693], [4.516, 6.73, 7.334], [3.172, 1.799, 6.015], [5.078, 5.465, 5.269], [3.427, 1.845, 7.626], [7.552, 4.602, 13.04], [10.167, 3.552, 9.836], [3.462, 0.288, 5.458], [4.916, 3.97, 7.581], [0.092, 7.92, 19.184], [6.212, 10.46, 14.299], [9.313, 2.744, 8.757], [8.225, 4.085, 14.434], [0.502, 9.185, 8.196], [8.117, 2.732, 20.98], [4.261, 4.356, 22.972], [1.784, 2.601, 24.729], [4.593, 6.106, 24.783], [9.843, 2.599, 24.784], [1.784, 6.103, 24.73], [8.871, 10.076, 15.027], [9.41, 6.169, 19.426], [3.15, 9.603, 23.256], [7.033, 9.604, 24.728], [5.738, 7.852, 24.358], [0.487, 4.348, 24.359], [4.261, 0.854, 22.972], [1.733, 7.854, 22.771], [0.486, 7.85, 24.358], [5.559, 9.359, 20.28], [8.106, 0.679, 19.295], [0.489, 0.849, 24.359], [8.401, 9.602, 23.256], [3.27, 3.064, 17.271], [8.116, 7.942, 19.187], [9.513, 0.85, 22.971], [3.94, 2.613, 19.245], [6.983, 7.849, 22.771], [2.482, 1.016, 18.918], [1.784, 9.601, 24.729], [0.215, 9.544, 21.01], [7.035, 6.105, 24.731], [5.076, 0.924, 19.086], [2.796, 9.691, 21.005], [6.705, 4.299, 20.643], [1.65, 6.21, 14.167], [5.56, 2.62, 20.801], [1.599, 7.882, 20.657], [1.339, 4.376, 20.72], [3.15, 6.105, 23.257], [5.736, 0.852, 24.359], [4.592, 9.602, 24.783], [7.031, 2.601, 24.728], [3.912, 9.726, 18.663], [8.76, 1.233, 16.257], [9.844, 6.1, 24.781], [1.733, 4.352, 22.773], [9.785, 6.106, 17.105], [8.4, 2.599, 23.257], [8.4, 6.1, 23.256], [4.59, 2.606, 24.784], [8.058, 9.545, 21.158], [10.423, 4.386, 19.166], [2.096, 8.944, 14.448], [9.511, 4.348, 22.972], [7.9, 4.648, 19.045], [3.15, 2.604, 23.256], [6.983, 0.852, 22.772], [0.319, 2.607, 20.879], [5.735, 4.354, 24.36], [9.399, 2.611, 19.277], [6.981, 4.354, 22.773], [5.607, 6.183, 20.47], [1.733, 0.854, 22.771], [9.512, 7.851, 22.969], [6.781, 7.848, 20.696], [3.113, 7.797, 19.246], [5.376, 4.138, 18.831], [6.544, 0.777, 20.537], [3.874, 5.753, 17.186], [4.262, 7.854, 22.97], [9.843, 9.6, 24.783], [1.508, 0.868, 20.77], [2.863, 6.139, 21.143], [3.982, 6.0, 19.267], [2.875, 2.497, 21.075], [9.778, 9.919, 17.567], [1.499, 4.916, 16.435], [6.489, 6.125, 17.443], [3.384, 5.925, 13.588], [10.352, 7.767, 15.201], [9.727, 4.885, 14.615], [5.661, 2.913, 16.298], [5.034, 8.417, 17.515], [5.668, 7.266, 16.263], [3.525, 4.464, 14.908], [7.99, 2.757, 17.578], [7.394, 4.802, 15.607], [9.378, 9.519, 19.584], [10.337, 2.091, 17.34], [2.773, 4.415, 19.345], [0.949, 0.377, 17.553], [8.146, 6.1, 21.125], [0.484, 9.379, 14.548], [8.472, 2.533, 14.744], [0.228, 5.935, 15.654], [6.732, 4.107, 17.299], [0.689, 0.411, 15.547], [5.3, 1.054, 15.69], [0.049, 0.737, 19.36], [4.174, 0.208, 16.79], [8.341, 8.441, 10.506], [6.918, 0.602, 16.607], [9.537, 3.526, 12.139], [0.339, 6.157, 20.9]]}, "structure_after_r2SCAN": {"cell_angstrom": [10.5, 10.5, 30.0], "elements": "Si Si O O O O Si Si O Si Si Si O O Si O O O O O Si Si Si O Si Si O O Si Si O Si O O O O O Si Si O O O O O O O O O O O Si O Si O O O Si O O O Si O O O O O O O O Si Si O O O O O O O O Hf Hf O Hf Hf O O Hf O O Hf Hf O O O Hf O O O O O O O Hf O O Hf Hf Hf Hf O O Hf Hf O O O Hf Hf O O O O O O Hf O O Hf Hf O O O O Hf O O Hf O O O Hf O Hf O O O O Nb O O O O Nb O O O Nb O O Nb O Mo O Mo Nb O Nb O O O O O O", "tags": "01010001011101111101010101100000111011110001101110110101101000011001101012222211222222211221121212121111111222211221222111212212121221111122111111111111111111111111111111111", "positions_angstrom": [[0.085, 1.847, 6.287], [1.055, 8.193, 9.333], [5.733, 1.923, 8.95], [1.676, 3.352, 11.552], [9.48, 2.924, 5.656], [9.494, 8.159, 6.227], [8.336, 3.964, 6.283], [0.928, 10.464, 11.581], [6.788, 7.422, 5.997], [3.286, 3.477, 11.314], [6.963, 1.703, 10.04], [3.709, 0.82, 12.588], [6.843, 3.628, 5.708], [3.557, 7.496, 12.173], [4.521, 8.49, 11.346], [3.719, 4.793, 12.139], [6.069, 8.282, 11.708], [0.103, 1.265, 11.043], [8.656, 5.58, 6.178], [7.048, 8.404, 15.286], [0.212, 9.227, 6.578], [0.19, 2.902, 11.184], [4.4, 2.756, 8.554], [8.01, 9.305, 12.879], [8.275, 7.118, 6.659], [8.754, 7.077, 9.778], [1.335, 9.272, 10.56], [4.267, 8.167, 5.216], [3.259, 9.254, 5.966], [3.869, 7.798, 8.334], [1.657, 8.867, 5.855], [5.261, 3.991, 5.969], [4.027, 1.176, 14.118], [8.32, 5.673, 10.577], [0.065, 9.742, 12.792], [4.216, 2.88, 5.344], [4.245, 10.033, 11.768], [3.12, 4.666, 16.42], [7.306, 9.284, 11.443], [3.596, 3.52, 9.725], [1.594, 2.156, 5.738], [10.28, 0.24, 6.091], [2.362, 7.375, 8.762], [4.555, 8.171, 9.744], [2.105, 0.632, 12.43], [8.092, 7.309, 8.279], [8.383, 1.535, 9.278], [4.104, 2.159, 11.759], [7.198, 3.143, 10.857], [3.715, 9.208, 7.536], [8.158, 4.309, 11.519], [6.883, 0.288, 10.883], [5.203, 6.975, 5.895], [4.676, 6.979, 14.613], [8.313, 3.641, 7.863], [2.062, 9.727, 17.534], [7.52, 9.689, 14.364], [0.012, 2.103, 7.888], [10.395, 7.11, 9.713], [4.516, 6.73, 7.334], [3.172, 1.799, 6.015], [5.078, 5.465, 5.269], [3.427, 1.845, 7.626], [7.551, 4.718, 12.978], [10.164, 3.591, 9.808], [3.462, 0.288, 5.458], [4.916, 3.97, 7.581], [0.104, 8.204, 19.079], [6.285, 10.699, 14.202], [9.313, 2.744, 8.757], [8.25, 4.312, 14.388], [0.502, 9.185, 8.196], [8.093, 2.989, 20.898], [4.216, 4.648, 22.892], [1.739, 2.892, 24.65], [4.548, 6.397, 24.704], [9.798, 2.89, 24.705], [1.74, 6.395, 24.651], [8.905, 10.315, 14.954], [9.416, 6.453, 19.322], [3.105, 9.894, 23.177], [6.988, 9.896, 24.649], [5.693, 8.143, 24.279], [0.442, 4.64, 24.28], [4.216, 1.145, 22.893], [1.688, 8.145, 22.691], [0.441, 8.141, 24.278], [5.561, 9.611, 20.148], [8.122, 0.951, 19.198], [0.444, 1.14, 24.28], [8.356, 9.893, 23.177], [3.268, 3.293, 17.22], [8.125, 8.229, 19.104], [9.468, 1.142, 22.892], [3.95, 2.884, 19.189], [6.938, 8.141, 22.692], [2.506, 1.308, 18.854], [1.739, 9.892, 24.65], [0.183, 9.82, 20.926], [6.99, 6.396, 24.651], [5.094, 1.203, 19.025], [2.772, 9.97, 20.947], [6.708, 4.582, 20.553], [1.663, 6.451, 14.176], [5.552, 2.909, 20.739], [1.587, 8.164, 20.568], [1.34, 4.67, 20.636], [3.105, 6.397, 23.177], [5.691, 1.143, 24.279], [4.547, 9.893, 24.704], [6.986, 2.892, 24.649], [3.951, 9.989, 18.574], [8.783, 1.443, 16.224], [9.799, 6.391, 24.702], [1.688, 4.644, 22.694], [9.784, 6.336, 17.048], [8.355, 2.89, 23.178], [8.356, 6.392, 23.177], [4.545, 2.897, 24.705], [8.036, 9.844, 21.069], [10.45, 4.675, 19.082], [2.145, 9.202, 14.478], [9.466, 4.639, 22.893], [7.931, 4.882, 18.96], [3.106, 2.896, 23.177], [6.938, 1.143, 22.693], [0.309, 2.897, 20.795], [5.69, 4.645, 24.28], [9.407, 2.915, 19.192], [6.936, 4.645, 22.694], [5.606, 6.466, 20.36], [1.688, 1.146, 22.692], [9.467, 8.142, 22.89], [6.787, 8.125, 20.61], [3.117, 8.078, 19.172], [5.393, 4.395, 18.75], [6.564, 1.068, 20.451], [3.861, 5.978, 17.093], [4.217, 8.145, 22.89], [9.798, 9.891, 24.704], [1.511, 1.158, 20.695], [2.844, 6.427, 21.056], [3.983, 6.287, 19.166], [2.86, 2.787, 21.009], [9.793, 10.232, 17.488], [1.476, 5.11, 16.393], [6.475, 6.362, 17.395], [3.377, 6.092, 13.536], [10.396, 8.023, 15.231], [9.726, 5.143, 14.512], [5.669, 3.14, 16.19], [4.983, 8.63, 17.395], [5.669, 7.466, 16.18], [3.483, 4.632, 14.844], [7.957, 2.972, 17.52], [7.399, 5.055, 15.538], [9.382, 9.803, 19.487], [10.335, 2.391, 17.283], [2.798, 4.696, 19.281], [0.999, 0.703, 17.494], [8.127, 6.38, 21.032], [0.524, 9.609, 14.555], [8.511, 2.773, 14.732], [0.237, 6.157, 15.592], [6.724, 4.329, 17.21], [0.709, 0.696, 15.502], [5.33, 1.265, 15.605], [0.072, 1.017, 19.285], [4.2, 0.457, 16.739], [8.33, 8.468, 10.492], [6.926, 0.816, 16.536], [9.54, 3.578, 12.113], [0.323, 6.449, 20.812]]}, "run_times": ["melt and quench of 2 cells with the learned potential PET-MAD, 64 runs (173 atoms): 2,499 to 8,274 s each on 4 vCPUs (AMD EPYC, Intel Xeon).", "r²SCAN relaxation, 127 runs (173 atoms): 129 to 1,338 s each on 16 vCPUs (AMD EPYC, Intel Xeon).", "HSE06 single point, 4 runs (173 atoms): 445 to 1,099 s each on 16 vCPUs (AMD EPYC, Intel Xeon)."]}